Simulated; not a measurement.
{"formula": "GaAlO3", "space_group": "R32", "property": "refractive index and optical absorption", "method": {"name": "r²SCAN by independent particles, moved to HSE06's gap, without excitons, local fields, phonons or spin–orbit coupling", "program": "dft", "known_error": "In our tests on 54 crystals with direct gaps over 1.2 eV, it missed the refractive index measured below the gap by 3% on average, while Abbe numbers were about a quarter too high, and absorption near the edge was often only half the measured."}, "notes": ["The onsets share the error of HSE06's gap. In our tests on 19 crystals other than halides to which it gave over 6 eV, HSE06 missed the measured gap, mostly an edge of absorption, by 0.65 eV on average, and was usually too narrow.", "The remaining notes are on the crystal's structure and ground state.", "The gap in r²SCAN is typically 20 to 30% too narrow, by our tests."], "structure": {"cell": {"a": 4.876, "c": 13.212}, "sites": [["Ga", "6c", 0, 0, 0.1043], ["Al", "6c", 0, 0, 0.3971], ["O", "9d", 0.3165, 0, 0], ["O", "9e", 0.7055, 0, 0.5]], "relaxed_in": "r²SCAN", "starting_structure": "an ordered model of a disordered alloy, made by putting other elements into a structure from the Materials Project or the Crystallography Open Database and relaxing it with the learned potential PET-OMat"}, "values": {"refractive_index_at_long_wavelengths": 1.81, "electronic_permittivity": 3.28, "refractive_index_at_589_nm": 1.83, "refractive_index_at_589_nm_by_polarisation": {"across c": 1.84, "along c": 1.81}, "birefringence_at_long_wavelengths": 0.026, "birefringence_at_589_nm": 0.027, "abbe_number": 67, "onset_of_direct_absorption_at_1_per_μm_eV": 6.19, "onset_above_band_gap_eV": 0.16, "onset_of_direct_absorption_at_10_per_μm_eV": 6.83, "direct_absorption_at_589_nm_per_μm": 0, "efficiency_of_an_ideal_solar_cell_0.5_μm_thick_by_direct_absorption_percent": 0.0}, "ground_state": {"method": "r²SCAN", "program": "dft", "energy_above_hull_meV_per_atom": 20, "magnetic_order": "none"}, "notes_on_the_results": {"notes": ["Every transition is moved up by 1.07 eV, which makes the least direct gap 6.17 eV, as in HSE06. The band gap in HSE06 is 6.03 eV, and without phonons nothing is absorbed between the two.", "The transition across r²SCAN's least direct gap, at Γ, is allowed: its Kane energy 2|p|²/m is 4.18 eV, as a mean over polarisations (6.3 across c and 0.00 along c). That is summed over the 2 transitions within about 0.03 eV of the lowest. Another strong transition lies only 0.06 eV higher, and isn't counted.", "The polarisations' onsets lie close together: their spread, from where one reaches 1 per μm to where all do, is 0.05 eV.", "Up to 13 eV, the mean ε₂, smoothed, has peaks of 2.8 at 9.7 eV and 4.8 at 11.9 eV."]}, "run_times": {"this_property": ["HSE06 single point with band energies (10 atoms, 4×4×4 k-mesh, bands at 3 k-points): 12 s on 16 vCPUs (Intel Xeon).", "r²SCAN single point with independent-particle optics, 2 runs (10 atoms, 6×6×6 k-mesh): 7 s (1 k-point for the optics, 17 empty bands) and 4.1 min (24 empty bands) on 4 vCPUs (AMD EPYC).", "Together these used 20 vCPU-minutes."]}}